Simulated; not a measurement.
{"formula": "Sr5Mg3", "space_group": "P6_3/mcm", "property": "electric field gradients and quadrupole couplings", "method": {"name": "r²SCAN", "program": "dft", "known_error": "In our tests on 74 crystals, none a known magnet or with a U, 83 quadrupole couplings lay typically 10% from the measured ones, but small ones can be far off, and in four salts with nearly degenerate d orbitals Fe's Mössbauer splittings were mostly 1.6 to 3 times too large."}, "notes": ["The gradients are for atoms at rest. Vzz is the tensor's principal value of largest size. A coupling is the size of eQVzz/h, for the isotope's tabulated quadrupole moment Q (Stone, IAEA, INDC(NDS)-0833, 2021). A site's number counts its element's sites in the structure's order."], "caution": "Some of these results are doubtful; see the notes after them.", "values": {"sites": {"Sr1": {"Vzz_1e21_V_per_m2": 4.31, "asymmetry": 0.0, "isotope": "87Sr", "quadrupole_coupling_size_MHz": 31.7, "highest_NQR_line_MHz": 5.29}, "Sr2": {"Vzz_1e21_V_per_m2": -2.3, "asymmetry": 0.44, "isotope": "87Sr", "quadrupole_coupling_size_MHz": 16.9, "highest_NQR_line_MHz": 2.78}, "Mg": {"Vzz_1e21_V_per_m2": -0.53, "asymmetry": 0.21, "Vzz_axis": "at right angles to c", "isotope": "25Mg", "quadrupole_coupling_size_MHz": 2.56, "highest_NQR_line_MHz": 0.762}}}, "structure": {"cell": {"a": 10.478, "c": 7.327}, "sites": [["Sr", "4d", "1/3", "2/3", 0], ["Sr", "6g", 0.2501, 0, 0.25], ["Mg", "6g", 0.5964, 0, 0.25]], "relaxed_in": "r²SCAN", "starting_structure": "a calculated one from the Alexandria database"}, "ground_state": {"method": "r²SCAN", "program": "dft", "energy_above_hull_meV_per_atom": 69, "magnetic_order": "antiferromagnetic"}, "notes_on_the_results": {"notes": ["The run for the nuclei lost most of the crystal's weak moments, so its values aren't those of the magnetic state.", "At Mg, a coarser mesh of k-points changes the gradient by 10%.", "At Sr1 and Sr2, a coarser mesh of k-points may change the gradient by up to a quarter, or by 0.04 × 10²¹ V/m² where it is small.", "The remaining notes are on the crystal's structure and ground state.", "Another structure of this formula, one from Alexandria in space group P4/mmm, lies 37 meV per atom below the crystal.", "DFT often gives a metal weak moments that the real one lacks, so this one's may not be real.", "In its magnetic order, a distortion shifts atoms by up to 0.01 Å, which is averaged out in the structure that is given."]}, "run_times": {"this_property": ["r²SCAN single point with electric field gradients, 2 runs (32 atoms, spin-polarised): 1.9 min (48 k-points) and 12 min (100 k-points) on 16 vCPUs."]}}